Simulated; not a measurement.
{"formula": "LiMn(PO4)F", "space_group": "P-1", "property": "refractive index and optical absorption", "method": {"name": "r²SCAN+U by independent particles, moved to HSE06's gap, without excitons, local fields, phonons or spin–orbit coupling", "program": "dft", "known_error": "We have no test on magnets, and in our tests on 54 other crystals with direct gaps over 1.2 eV, it missed the refractive index measured below the gap by 3% on average."}, "notes": ["The onsets share the error of HSE06's gap. In our tests on 44 magnetic insulators of 3d metals, HSE06 missed the measured gap, mostly an edge of absorption, by 0.7 eV on average, and was usually too wide.", "The remaining notes are on the crystal's structure and ground state.", "In our tests on oxides, the gap in r²SCAN with a U missed measured ones by 0.5 eV on average, and was about as often too wide as too narrow.", "r²SCAN+U can choose the wrong magnetic order, or give one to a crystal that really has none."], "caution": "Some of these results are doubtful; see the notes after them.", "structure": {"cell": {"a": 5.151, "b": 5.255, "c": 7.22, "alpha": 110.08, "beta": 102.8, "gamma": 100.12}, "sites": [["Li", "2i", 0.0831, 0.438, 0.8145], ["Mn", "1a", 0, 0, 0], ["Mn", "1h", 0.5, 0.5, 0.5], ["P", "2i", 0.4493, 0.1259, 0.7649], ["O", "2i", 0.2383, 0.7648, 0.1237], ["O", "2i", 0.2953, 0.1698, 0.9304], ["O", "2i", 0.3475, 0.3156, 0.657], ["O", "2i", 0.363, 0.8179, 0.6141], ["F", "2i", 0.1107, 0.3206, 0.257]], "relaxed_in": "r²SCAN+U (U = 1.7 eV on Mn)", "starting_structure": "a calculated one from the Materials Project"}, "values": {"refractive_index_at_long_wavelengths": 1.75, "electronic_permittivity": 3.05, "refractive_index_at_589_nm": 1.79, "refractive_index_at_589_nm_by_polarisation": {"at 50° from a": 1.66, "at 32° from b": 1.79, "at 33° from c": 1.9}, "birefringence_at_long_wavelengths": 0.2, "birefringence_at_589_nm": 0.241, "abbe_number": 23, "onset_of_direct_absorption_at_1_per_μm_eV": 3.88, "onset_above_band_gap_eV": 0.75, "onset_of_direct_absorption_at_10_per_μm_eV": 4.15, "direct_absorption_at_589_nm_per_μm": 0, "efficiency_of_an_ideal_solar_cell_0.5_μm_thick_by_direct_absorption_percent": 1.3}, "ground_state": {"method": "r²SCAN+U", "program": "dft", "energy_above_hull_meV_per_atom": 6, "magnetic_order": "antiferromagnetic"}, "notes_on_the_results": {"notes": ["Every transition is moved up by 1.60 eV, which makes the least direct gap 3.14 eV, as in HSE06. The band gap in HSE06 is 3.12 eV, and without phonons nothing is absorbed between the two.", "The transition across r²SCAN+U's least direct gap is forbidden or nearly so: its Kane energy 2|p|²/m is under 0.01 eV. No transition at that point up to 3.0 eV higher has a mean Kane energy of 1 eV.", "Direct absorption that is under 1 per μm, but can still matter in a thick piece, begins at the least direct gap of 3.14 eV.", "Some polarisation reaches 1 per μm at 3.32 eV, and at 4.16 eV all of them do, a spread of 0.84 eV. The first polarisation lies at 32° from b and the last at 57° from a, 55° apart. In between, the strongest absorption falls back to 0.73 per μm, at 3.82 eV.", "Up to 10 eV, the mean ε₂, smoothed by 0.1 eV, has peaks of 2.1 at 4.6 eV, 2.0 at 6.8 eV, 1.8 at 8.2 eV and 1.2 at 9.3 eV.", "Sunlight (AM1.5G) offers 1.3 mA/cm² above the band gap of 3.12 eV, of which a film 500 nm thick on a mirror, with no reflection at its front, absorbs 0.5. With only the radiative loss of a perfect absorber with that gap, a film's efficiency would be 1.3%. That is as uncertain as the absorption near the edge.", "The shift exceeds the gap that it corrects, so the strength of the absorption near the edge is uncertain. Where that absorption is strong, the index is uncertain too, even at long wavelengths. In a magnet one shift for all transitions is crude, and those within an ion's own shell, which colour many such crystals, are missing.", "The remaining notes are on the crystal's structure and ground state.", "Learned potentials relaxed some other structures of this formula and put them higher, and DFT didn't calculate them, so one may still be lower."]}, "run_times": {"this_property": ["HSE06 single point with band energies (32 atoms, 24 k-points, bands at 5 k-points, spin-polarised): 94 s on 16 vCPUs (Intel Xeon).", "r²SCAN+U single point with independent-particle optics (32 atoms, 140 k-points, 210 bands, k·p interpolation between the k-points, spin-polarised): 3.6 min on 16 vCPUs (Intel Xeon).", "r²SCAN+U single point with independent-particle optics (32 atoms, 140 k-points, 1 k-point for the optics, 63 empty bands, spin-polarised): 98 s on 16 vCPUs (Intel Xeon).", "Together these used 1.8 vCPU-hours."]}}